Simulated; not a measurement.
{"material": "amorphous SiO₂/largely crystalline HfO₂ with an oxide layer of 50% Be and 50% Ho, at 10.9×10¹⁴ cations/cm²", "family": "thinner and thicker dipole layers between amorphous silica and largely crystalline hafnia", "design": {"dopant": "Ho", "codopant": "Be", "share": 50, "cations": 12}, "added_cations_1e14_per_cm2": {"Be": 5.44, "Ho": 5.44}, "method": "Learned potentials made this structure. NEP89 quenched the two films, and PET-MAD relaxed them, and then, with every mass set to 25 u, melted the middle of the stack at 5000 K, held it at 3200 K for 4.5 ps, cooled it to 1400 K in 9 ps and then to 100 K, and relaxed it. r²SCAN in our DFT code at 500 eV (PAW, Γ point, dipole correction) then relaxed it for up to 12 steps, towards 0.12 eV/Å. Atoms tagged 0 stayed where the potentials put them, and those tagged 2 moved as one body. The undoped stacks' and crystalline oxides' values were calculated beforehand in our DFT code, with the same PAW files. A threshold shift is the vacuum step of a blank, which is the same stack with a layer of HfO₂, less this stack's. The learned potential is poor for open 4f shells, so it melted Y in place of Ho, and only the DFT relaxation tells the two apart. There Ho is trivalent, with its 4f electrons held in the core, so their levels are left out of the gap. The blank's layer has as many cations as this one. What HSE06 adds to the blank is taken from a blank with eight. No cell was tested for whether bonds still join the silica to the hafnia.", "check_against_measurements": "At this dose the method failed its check. With La, Al and Y, mean shifts from the blank were 0.37 V off, where predicting no shift gives 0.29, though the three came out in the measured order. From the stack with no layer, which wasn't the check's zero, they were 0.20 V off. The measured values were interpolated or scaled from other doses, and the other elements and quantities are unchecked at this one. No measured shift was compared for Be. No measured shift was compared for Ho.", "limits": "There is no silicon channel, gate metal or fixed charge, and the layer was put at the interface by hand. The potentials have no explicit long-range electrostatics. PET-MAD's energies favour large dipoles more than r²SCAN's do, so it probably exaggerates differences between layers. The slab's free faces can set its gap. The melt's height is fixed by an assumed volume for each oxide, which the added thickness mostly repeats.", "note": "This is one small glass. Its step scatters from glass to glass by 0.6 to 1.2 V, depending on the layer, so only the mean of many is a prediction. A state's shares are as our DFT code divides it among the atoms, and another division would give other shares.", "caution": "Some of these results are doubtful; see the notes after them.", "zero_of_the_shifts": "The blank only adds HfO₂ to HfO₂, which should shift nothing, yet its vacuum step lies 0.41 ± 0.05 V from that of the stack with no layer, for an unknown cause. So the zero of these shifts is unsure by about that much, and those from the blank were mostly more negative than the measured ones. This layer's mean shift is negative from the blank and positive from the stack with no layer, so the calculation doesn't show which way it moves a threshold.", "threshold_shift_of_all_cells_V": {"mean": -0.375, "standard_error": 0.075, "cells": 128, "mean_from_the_stack_with_no_layer": 0.035}, "r2SCAN": {"vacuum_step_hafnia_less_silica_eV": -2.199, "slab_gap_eV": 3.419, "highest_filled_state_shares": {"Si": 0.04, "O": 0.95, "Hf": 0.0, "Be": 0.02, "Ho": 0.0}, "lowest_empty_state_shares": {"Si": 0.0, "O": 0.39, "Hf": 0.6, "Be": 0.0, "Ho": 0.01}, "threshold_shift_V": 0.27, "largest_force_left_eV_per_angstrom": 0.039, "dopants": {"Be": {"effective_coordination_number": 3.27, "oxygen_bond_angstrom": 1.585, "share_of_its_oxygens_on_Si": 0.35, "share_of_its_oxygens_on_Hf": 0.65}, "Ho": {"effective_coordination_number": 5.14, "oxygen_bond_angstrom": 2.251, "share_of_its_oxygens_on_Si": 0.42, "share_of_its_oxygens_on_Hf": 0.58}}, "Si_O_Si_bridges": 40, "oxygens_on_one_Si": 15, "O_O_bonds": 0}, "structure_from_the_learned_potentials": {"cell_angstrom": [10.5, 10.5, 30.0], "elements": "Si Si O O Si O O Si O Si Si Si O O O O Si Si O O O O Si O O O O O Si O Si O O O O O Si O Si O Si O O O O O O O O O Si O Si Si Si Si O Si O O O O O Si Si O O O O O O Si O Hf O Hf O O O O O O O O O Hf O Hf Hf O O O O O O Hf Hf O Hf Hf O O O O O O Hf Hf O Hf Hf Hf O O Hf O Hf O O Hf O Hf O O Hf Hf O Hf O O O O O O Hf O O O O Hf O Hf O O Be Be Ho O O Ho Ho Ho O O Ho Be O O O Ho O O O O O O Be Be O Be O", "tags": "011000010001101000101101010110100101011010111000000101110001111011010101222121111121211212211212111121122221112122212222222212112221112211221111111111111111111111111111111", "positions_angstrom": [[4.136, 7.156, 6.637], [5.84, 9.218, 14.077], [10.019, 3.019, 10.541], [8.192, 3.64, 8.955], [0.783, 10.255, 6.289], [3.46, 0.611, 9.321], [5.888, 6.121, 8.855], [5.875, 7.302, 11.896], [10.328, 5.417, 8.234], [1.398, 2.364, 6.782], [1.23, 7.497, 6.208], [1.886, 4.777, 13.578], [7.683, 1.717, 10.854], [1.045, 3.868, 6.358], [3.866, 2.508, 10.973], [9.166, 0.664, 9.154], [3.33, 0.616, 7.713], [4.938, 7.411, 9.252], [7.269, 7.003, 11.148], [4.761, 0.127, 7.174], [4.434, 5.649, 18.558], [1.958, 3.182, 13.331], [5.347, 4.935, 7.833], [1.676, 0.579, 13.992], [4.253, 4.158, 8.742], [5.836, 8.781, 12.529], [7.31, 9.97, 7.39], [1.1, 6.698, 10.373], [8.558, 7.902, 10.761], [4.71, 5.647, 6.518], [8.639, 0.39, 10.692], [0.608, 2.029, 8.163], [0.932, 1.259, 5.653], [1.856, 3.704, 9.63], [3.703, 7.352, 8.196], [1.538, 5.016, 15.156], [5.804, 9.42, 7.458], [6.037, 2.806, 17.365], [3.986, 7.82, 15.812], [8.168, 1.87, 7.008], [0.776, 2.406, 9.771], [9.794, 10.191, 6.885], [6.885, 8.35, 14.924], [8.002, 4.101, 11.784], [1.519, 8.143, 12.705], [0.265, 6.257, 5.764], [1.03, 7.616, 7.837], [5.348, 8.243, 6.39], [2.071, 10.156, 7.307], [5.714, 8.797, 8.962], [7.937, 3.423, 7.382], [1.449, 1.305, 10.691], [8.584, 0.428, 7.632], [1.785, 2.063, 14.518], [3.395, 3.423, 9.816], [0.72, 7.018, 11.939], [6.418, 3.913, 7.205], [10.377, 4.962, 6.671], [2.784, 7.264, 5.78], [4.643, 7.213, 10.834], [9.655, 7.642, 11.973], [4.347, 8.894, 14.668], [4.903, 8.069, 17.14], [0.256, 6.779, 9.002], [4.747, 5.403, 14.058], [4.312, 6.245, 15.412], [2.973, 2.084, 7.084], [9.323, 7.478, 9.406], [0.846, 8.879, 5.438], [0.789, 5.549, 12.673], [8.918, 4.305, 6.427], [8.405, 3.177, 10.524], [3.464, 0.357, 24.498], [10.084, 7.355, 23.035], [5.95, 2.106, 22.735], [8.578, 5.762, 20.406], [5.947, 5.604, 22.742], [4.841, 7.345, 20.706], [7.574, 7.123, 17.324], [6.854, 2.519, 19.842], [0.679, 6.788, 17.79], [0.798, 0.279, 16.952], [0.698, 9.103, 22.742], [2.343, 7.462, 20.582], [0.696, 5.606, 22.748], [0.848, 8.861, 17.561], [4.122, 0.416, 20.93], [2.171, 2.106, 24.127], [6.139, 0.849, 18.61], [8.712, 3.854, 24.503], [8.673, 2.11, 22.539], [6.796, 5.355, 19.541], [3.054, 2.204, 15.604], [3.426, 2.112, 22.543], [0.644, 9.032, 19.573], [10.083, 3.855, 23.032], [5.522, 3.795, 19.057], [9.865, 8.017, 15.948], [0.57, 3.557, 19.252], [8.648, 1.872, 20.442], [5.948, 9.104, 22.74], [7.679, 7.64, 20.031], [1.923, 2.141, 19.724], [3.424, 9.103, 22.546], [3.462, 3.855, 24.501], [8.67, 5.604, 22.546], [2.17, 5.604, 24.132], [3.668, 9.085, 20.356], [8.921, 10.392, 14.922], [9.101, 9.194, 20.126], [2.169, 9.104, 24.13], [8.136, 9.023, 16.327], [8.712, 0.358, 24.493], [8.711, 7.355, 24.505], [7.419, 9.103, 24.128], [10.038, 7.238, 20.884], [10.087, 0.355, 23.026], [6.271, 3.854, 24.553], [3.421, 5.604, 22.545], [7.42, 2.106, 24.123], [3.461, 7.354, 24.5], [4.836, 0.356, 23.028], [6.273, 0.357, 24.553], [1.021, 3.853, 24.559], [3.446, 5.73, 20.476], [7.418, 5.604, 24.13], [1.955, 5.007, 19.454], [9.399, 6.231, 16.992], [1.024, 0.356, 24.553], [1.021, 7.357, 24.562], [6.27, 7.356, 24.555], [7.399, 0.344, 17.085], [7.635, 0.141, 19.878], [9.913, 0.387, 20.971], [4.833, 3.855, 23.028], [8.673, 9.101, 22.545], [4.553, 4.056, 20.872], [2.909, 9.532, 18.46], [0.699, 2.107, 22.74], [4.833, 7.353, 23.029], [9.249, 9.19, 18.098], [6.082, 7.213, 18.816], [4.322, 2.086, 19.114], [9.7, 3.823, 20.878], [7.75, 0.789, 14.379], [4.412, 9.459, 17.777], [2.658, 1.273, 17.683], [7.971, 9.397, 10.647], [5.812, 6.198, 13.11], [2.374, 5.617, 17.186], [7.827, 4.193, 13.881], [0.187, 9.729, 13.403], [9.352, 4.784, 15.627], [0.346, 2.549, 15.194], [9.427, 1.517, 16.57], [3.394, 1.813, 20.474], [0.954, 3.835, 17.302], [5.577, 4.083, 14.485], [7.757, 2.262, 14.802], [5.386, 1.982, 15.508], [2.46, 7.843, 16.316], [3.388, 5.29, 13.211], [9.577, 2.201, 18.685], [4.678, 0.371, 17.096], [9.617, 0.299, 11.948], [6.247, 0.294, 14.188], [2.946, 1.211, 10.575], [0.902, 7.735, 20.302], [5.4, 9.326, 19.111], [0.375, 4.033, 15.772], [9.426, 5.18, 18.735]]}, "structure_after_r2SCAN": {"cell_angstrom": [10.5, 10.5, 30.0], "elements": "Si Si O O Si O O Si O Si Si Si O O O O Si Si O O O O Si O O O O O Si O Si O O O O O Si O Si O Si O O O O O O O O O Si O Si Si Si Si O Si O O O O O Si Si O O O O O O Si O Hf O Hf O O O O O O O O O Hf O Hf Hf O O O O O O Hf Hf O Hf Hf O O O O O O Hf Hf O Hf Hf Hf O O Hf O Hf O O Hf O Hf O O Hf Hf O Hf O O O O O O Hf O O O O Hf O Hf O O Be Be Ho O O Ho Ho Ho O O Ho Be O O O Ho O O O O O O Be Be O Be O", "tags": "011000010001101000101101010110100101011010111000000101110001111011010101222121111121211212211212111121122221112122212222222212112221112211221111111111111111111111111111111", "positions_angstrom": [[4.136, 7.156, 6.637], [5.741, 9.528, 13.849], [10.016, 3.03, 10.544], [8.192, 3.64, 8.955], [0.783, 10.255, 6.289], [3.46, 0.611, 9.321], [5.888, 6.121, 8.855], [5.858, 7.472, 11.829], [10.328, 5.417, 8.234], [1.398, 2.364, 6.782], [1.23, 7.497, 6.208], [1.855, 4.951, 13.409], [7.678, 1.753, 10.858], [1.045, 3.868, 6.358], [3.883, 2.505, 10.977], [9.166, 0.664, 9.154], [3.33, 0.616, 7.713], [4.938, 7.411, 9.252], [7.243, 7.085, 11.118], [4.761, 0.127, 7.174], [4.273, 6.026, 18.309], [1.91, 3.364, 13.138], [5.347, 4.935, 7.833], [1.537, 0.769, 13.899], [4.253, 4.158, 8.742], [5.782, 8.998, 12.332], [7.31, 9.97, 7.39], [1.114, 6.823, 10.358], [8.539, 7.964, 10.7], [4.71, 5.647, 6.518], [8.624, 0.423, 10.679], [0.608, 2.029, 8.163], [0.932, 1.259, 5.653], [1.865, 3.704, 9.625], [3.703, 7.352, 8.196], [1.533, 5.248, 14.981], [5.804, 9.42, 7.458], [5.905, 3.14, 17.151], [3.848, 8.168, 15.576], [8.168, 1.87, 7.008], [0.774, 2.414, 9.771], [9.794, 10.191, 6.885], [6.767, 8.678, 14.736], [7.967, 4.182, 11.723], [1.462, 8.264, 12.721], [0.265, 6.257, 5.764], [1.03, 7.616, 7.837], [5.348, 8.243, 6.39], [2.071, 10.156, 7.307], [5.714, 8.797, 8.962], [7.937, 3.423, 7.382], [1.45, 1.319, 10.69], [8.584, 0.428, 7.632], [1.67, 2.278, 14.338], [3.404, 3.416, 9.819], [0.681, 7.167, 11.899], [6.418, 3.913, 7.205], [10.377, 4.962, 6.671], [2.784, 7.264, 5.78], [4.608, 7.246, 10.824], [9.616, 7.754, 11.93], [4.235, 9.218, 14.418], [4.761, 8.445, 16.901], [0.256, 6.779, 9.002], [4.649, 5.662, 13.957], [4.148, 6.568, 15.245], [2.973, 2.084, 7.084], [9.307, 7.472, 9.375], [0.846, 8.879, 5.438], [0.695, 5.677, 12.57], [8.918, 4.305, 6.427], [8.404, 3.204, 10.517], [3.276, 0.767, 24.246], [9.896, 7.764, 22.782], [5.762, 2.515, 22.482], [8.433, 6.155, 20.145], [5.76, 6.014, 22.49], [4.681, 7.738, 20.466], [7.443, 7.472, 17.084], [6.669, 2.888, 19.636], [0.547, 7.17, 17.536], [0.623, 0.658, 16.763], [0.511, 9.513, 22.49], [2.191, 7.853, 20.324], [0.508, 6.016, 22.496], [0.748, 9.246, 17.333], [3.967, 0.822, 20.658], [1.983, 2.516, 23.874], [5.986, 1.229, 18.385], [8.524, 4.264, 24.251], [8.485, 2.52, 22.287], [6.65, 5.738, 19.296], [2.94, 2.461, 15.413], [3.238, 2.522, 22.29], [0.514, 9.442, 19.349], [9.896, 4.265, 22.779], [5.374, 4.171, 18.806], [9.752, 8.408, 15.643], [0.427, 3.933, 19.015], [8.486, 2.273, 20.185], [5.761, 9.514, 22.487], [7.527, 8.031, 19.778], [1.761, 2.512, 19.492], [3.236, 9.513, 22.294], [3.274, 4.264, 24.249], [8.482, 6.014, 22.294], [1.982, 6.014, 23.879], [3.509, 9.479, 20.108], [8.798, 10.766, 14.754], [8.955, 9.584, 19.87], [1.982, 9.513, 23.878], [8.007, 9.412, 16.105], [8.525, 0.767, 24.241], [8.523, 7.765, 24.252], [7.231, 9.513, 23.875], [9.887, 7.636, 20.631], [9.899, 0.765, 22.774], [6.083, 4.263, 24.3], [3.233, 6.014, 22.292], [7.233, 2.516, 23.871], [3.273, 7.764, 24.247], [4.649, 0.765, 22.776], [6.086, 0.767, 24.3], [0.833, 4.263, 24.306], [3.299, 6.122, 20.222], [7.231, 6.013, 23.877], [1.791, 5.402, 19.222], [9.281, 6.617, 16.734], [0.836, 0.766, 24.3], [0.833, 7.767, 24.31], [6.083, 7.765, 24.303], [7.251, 0.703, 16.87], [7.504, 0.527, 19.608], [9.743, 0.792, 20.722], [4.645, 4.264, 22.775], [8.485, 9.511, 22.292], [4.4, 4.45, 20.626], [2.763, 9.918, 18.202], [0.511, 2.516, 22.487], [4.646, 7.762, 22.776], [9.118, 9.481, 17.859], [5.946, 7.587, 18.562], [4.136, 2.5, 18.854], [9.538, 4.224, 20.628], [7.641, 1.13, 14.14], [4.277, 9.83, 17.546], [2.511, 1.637, 17.457], [7.94, 9.447, 10.583], [5.802, 6.439, 13.104], [2.245, 5.984, 16.97], [7.696, 4.514, 13.753], [0.106, 9.811, 13.453], [9.285, 5.11, 15.426], [0.254, 2.859, 14.999], [9.282, 1.899, 16.321], [3.229, 2.21, 20.197], [0.872, 4.174, 17.094], [5.455, 4.345, 14.414], [7.633, 2.589, 14.624], [5.268, 2.256, 15.308], [2.321, 8.222, 16.076], [3.35, 5.486, 13.032], [9.41, 2.608, 18.43], [4.536, 0.737, 16.878], [9.588, 0.316, 11.937], [6.142, 0.606, 13.949], [2.946, 1.202, 10.575], [0.751, 8.13, 20.054], [5.243, 9.705, 18.876], [0.311, 4.343, 15.572], [9.292, 5.586, 18.483]]}, "notes_on_the_results": {"known_limit": "Where our DFT code holds a lanthanide's 4f shell in the core, it uses pslibrary's PAW files with an added f projector. That projector was set by agreement with VASP, so a repeat in VASP isn't wholly independent. "}, "run_times": ["melt and quench of 2 cells with the learned potential PET-MAD, 64 runs (171 atoms): 2,297 to 5,352 s each on 4 vCPUs (AMD EPYC, Intel Xeon).", "r²SCAN relaxation in our DFT code, 128 runs (171 atoms): 134 to 730 s each on 16 vCPUs (AMD EPYC, Intel Xeon).", "HSE06 single point in our DFT code, 4 runs (171 atoms): 404 to 484 s each on 16 vCPUs (AMD EPYC)."]}